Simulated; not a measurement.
{"formula": "CsRbWS4", "space_group": "P2_1/m", "property": "phonon spectrum", "method": {"name": "harmonic phonons by finite displacements in r²SCAN+rVV10", "program": "The DFT code for the forces and phonopy 4.13 for the interpolation, with our own scripts for the force constants and sums", "known_error": "In our tests of r²SCAN on insulators without moments, the highest optical frequency at Γ, without any longitudinal shift, was typically 1.3% from the measured one (91 crystals) and the entropy at 298 K 1.2% (62), with nine in ten within about 6 and 4%, but one soft polar mode was 30% too low."}, "notes": ["The force constants are from frozen waves at 8 distinct wavevectors, on a superlattice that is at least 13 Å across.", "The LO–TO splitting is from Born charges and ε∞ found by perturbation theory with r²SCAN.", "The optical frequencies at Γ are without the shift of the longitudinal modes.", "The sums over the modes are given whether or not the crystal survives to each temperature, and leave out anharmonicity and thermal expansion.", "An instability between the calculated wavevectors could be missed, as could a weak one to a uniform strain.", "The Debye temperature is that of a Debye spectrum with the same mean frequency, and can lie far from the usual one, which rests on the sound waves.", "The dispersion's lines are in the reciprocal axes of the conventional cell, and run from Γ up to the wave that doubles the primitive cell. A point with * is interpolated, which is least sure for the lowest branches, and can make a real mode imaginary. At ζ = 0 the longitudinal modes have their shift for that direction.", "Wavevectors q are in the reciprocal axes of the conventional cell.", "The values leave out spin–orbit coupling.", "The remaining notes are on the crystal's structure and ground state.", "The gap in r²SCAN+rVV10 is typically 20 to 30% too narrow, by our tests."], "structure": {"cell": {"a": 6.677, "b": 7.062, "c": 10.007, "beta": 111.05}, "sites": [["Cs", "2e", 0.1163, 0.25, 0.3883], ["Rb", "2e", 0.2972, 0.25, 0.9892], ["W", "2e", 0.6596, 0.25, 0.7727], ["S", "2e", 0.8137, 0.25, 0.0086], ["S", "2e", 0.9044, 0.25, 0.674], ["S", "4f", 0.4567, -0.001, 0.7049]], "relaxed_in": "r²SCAN+rVV10", "starting_structure": "a calculated one from the Alexandria database"}, "values": {"has_imaginary_modes": false, "highest_frequency_cm-1": 494, "optical_frequencies_at_gamma_cm-1": [32, 33, 38, 48, 50, 50, 52, 57, 58, 68, 70, 73, 73, 85, 86, 92, 96, 96, 98, 120, 120, 179, 180, 180, 180, 181, 183, 193, 194, 200, 200, 457, 459, 465, 466, 466, 471, 489, 489], "highest_longitudinal_frequency_at_gamma_cm-1": 494, "frequencies_at_zone_boundary_cm-1": {"q = (1/2, 0, 1/2)": [20, 24, 27, 29, 42, 47, 48, 50, 56, 58, 60, 66, 66, 69, 79, 83, 83, 84, 92, 95, 98, 102, 108, 118, 178, 180, 180, 181, 181, 182, 193, 195, 199, 201, 450, 458, 465, 468, 474, 485, 491, 491], "q = (0, 0, 1/2)": [21, 22, 25, 25, 38, 46, 47, 49, 50, 50, 58, 58, 62, 67, 74, 77, 86, 87, 93, 94, 96, 102, 119, 121, 178, 180, 180, 181, 182, 182, 194, 194, 199, 201, 458, 464, 466, 467, 471, 475, 489, 492], "q = (1/2, 0, 0)": [23, 24, 36, 36, 43, 45, 46, 49, 59, 59, 60, 63, 65, 65, 80, 82, 83, 83, 91, 96, 96, 102, 109, 119, 178, 180, 180, 181, 182, 182, 193, 195, 200, 200, 454, 457, 467, 467, 476, 483, 489, 493], "q = (0, 1/2, 0)": [25, 25, 32, 32, 41, 41, 54, 54, 57, 57, 60, 60, 69, 69, 75, 75, 86, 86, 91, 91, 112, 112, 119, 119, 179, 179, 182, 182, 183, 183, 188, 188, 198, 198, 454, 454, 462, 462, 485, 485, 487, 487], "q = (0, 1/2, 1/2)": [29, 29, 38, 38, 42, 42, 50, 50, 58, 58, 62, 62, 68, 68, 73, 73, 85, 85, 91, 91, 112, 112, 119, 119, 180, 180, 181, 181, 183, 183, 188, 188, 198, 198, 454, 454, 462, 462, 483, 483, 488, 488], "q = (1/2, 1/2, 1/2)": [32, 32, 43, 43, 45, 45, 56, 56, 60, 60, 62, 62, 67, 67, 76, 76, 82, 82, 99, 99, 107, 107, 116, 116, 178, 178, 182, 182, 184, 184, 188, 188, 198, 198, 452, 452, 472, 472, 482, 482, 487, 487], "q = (1/2, 1/2, 0)": [35, 35, 44, 44, 48, 48, 52, 52, 60, 60, 64, 64, 67, 67, 75, 75, 82, 82, 98, 98, 104, 104, 118, 118, 177, 177, 183, 183, 184, 184, 188, 188, 198, 198, 453, 453, 472, 472, 481, 481, 487, 487]}, "dispersion_cm-1": {"(ζ, 0, 0)": {"ζ = 0": [0, 0, 0, 32, 33, 38, 50, 50, 52, 53, 57, 58, 68, 73, 73, 74, 85, 86, 92, 95, 96, 101, 120, 123, 179, 179, 180, 180, 181, 183, 193, 196, 200, 200, 457, 459, 465, 466, 466, 483, 489, 494], "ζ = 1/4*": [13, 22, 30, 30, 38, 46, 47, 50, 51, 58, 58, 63, 66, 69, 72, 78, 83, 84, 93, 95, 95, 104, 115, 121, 179, 179, 180, 181, 181, 182, 193, 196, 200, 200, 456, 458, 466, 466, 470, 484, 489, 494], "ζ = 1/2": [23, 24, 36, 36, 43, 45, 46, 49, 59, 59, 60, 63, 65, 65, 80, 82, 83, 83, 91, 96, 96, 102, 109, 119, 178, 180, 180, 181, 182, 182, 193, 195, 200, 200, 454, 457, 467, 467, 476, 483, 489, 493]}, "(0, ζ, 0)": {"ζ = 0": [0, 0, 0, 32, 33, 38, 48, 50, 51, 52, 58, 67, 68, 69, 73, 73, 86, 86, 95, 96, 98, 98, 120, 120, 179, 180, 180, 180, 181, 183, 193, 194, 200, 200, 457, 459, 465, 466, 471, 486, 489, 489], "ζ = 1/4*": [10, 16, 31, 35, 37, 42, 47, 50, 54, 55, 57, 62, 68, 70, 74, 74, 85, 88, 92, 92, 105, 105, 119, 119, 180, 180, 181, 181, 182, 183, 191, 192, 198, 199, 456, 456, 464, 464, 477, 486, 488, 489], "ζ = 1/2": [25, 25, 32, 32, 41, 41, 54, 54, 57, 57, 60, 60, 69, 69, 75, 75, 86, 86, 91, 91, 112, 112, 119, 119, 179, 179, 182, 182, 183, 183, 188, 188, 198, 198, 454, 454, 462, 462, 485, 485, 487, 487]}, "(0, 0, ζ)": {"ζ = 0": [0, 0, 0, 32, 33, 38, 48, 50, 50, 52, 57, 58, 68, 70, 73, 82, 85, 86, 92, 95, 96, 103, 120, 120, 179, 179, 180, 181, 181, 183, 193, 194, 200, 200, 457, 465, 466, 466, 471, 476, 489, 492], "ζ = 1/4*": [11, 13, 24, 29, 34, 38, 49, 49, 50, 54, 57, 57, 68, 68, 72, 80, 86, 86, 92, 95, 96, 102, 119, 120, 179, 180, 180, 180, 182, 182, 193, 194, 199, 201, 457, 465, 465, 467, 471, 475, 489, 492], "ζ = 1/2": [21, 22, 25, 25, 38, 46, 47, 49, 50, 50, 58, 58, 62, 67, 74, 77, 86, 87, 93, 94, 96, 102, 119, 121, 178, 180, 180, 181, 182, 182, 194, 194, 199, 201, 458, 464, 466, 467, 471, 475, 489, 492]}}, "density_of_states": {"bin_width_cm-1": 25, "percent_of_modes": [2, 14, 20, 12, 9, 0, 0, 23, 1, 0, 0, 0, 0, 0, 0, 0, 0, 0, 10, 9]}, "mean_frequency_cm-1": 173, "mean_frequency_by_element_cm-1": {"Cs": 54, "Rb": 76, "W": 159, "S": 231}, "debye_temperature_of_the_mean_frequency_K": 332, "widest_gap_cm-1": 249, "branch_groups": [{"branches": 24, "range_cm-1": [0, 123], "kinetic_energy_percent": {"S": 34, "Cs": 25, "Rb": 25, "W": 16}}, {"branches": 10, "range_cm-1": [177, 201], "kinetic_energy_percent": {"S": 90}}, {"branches": 8, "range_cm-1": [450, 494], "kinetic_energy_percent": {"S": 85, "W": 15}}], "zero_point_energy_meV_per_atom": 32.2, "vibrational_free_energy_meV_per_atom": {"50 K": 31, "100 K": 24, "200 K": -3, "298 K": -39, "600 K": -193, "1000 K": -456}, "vibrational_entropy_J_per_K_mol_atoms": {"50 K": 8.5, "100 K": 18.2, "200 K": 31.3, "298 K": 40.1, "600 K": 56.6, "1000 K": 69.2}, "isochoric_heat_capacity_J_per_K_mol_atoms": {"50 K": 11.2, "100 K": 16.7, "200 K": 21.0, "298 K": 22.8, "600 K": 24.3, "1000 K": 24.7}, "isochoric_specific_heat_at_298_K_J_per_g_K": 0.301, "mean_on_site_force_constant_N_per_m": {"Cs": 26, "Rb": 34, "W": 566, "S": 149}, "rms_displacement_along_one_axis_at_298_K_Å": {"Cs": 0.171, "Rb": 0.166, "W": 0.134, "S": 0.169}, "rms_displacement_along_one_axis_at_0_K_Å": {"Cs": 0.052, "Rb": 0.056, "W": 0.038, "S": 0.065}, "rms_displacement_by_axis_at_298_K_Å": {"Cs": {"a": 0.199, "b": 0.16, "c": 0.152}, "Rb": {"a": 0.142, "b": 0.186, "c": 0.167}, "W": {"a": 0.136, "b": 0.134, "c": 0.132}, "S": {"a": 0.17, "b": 0.17, "c": 0.171}}}, "ground_state": {"method": "r²SCAN+rVV10", "program": "dft", "energy_above_hull_meV_per_atom": 5, "magnetic_order": "none"}, "notes_on_the_results": {"notes": ["The zone's boundary is listed only where a wave doubles the cell. The softest mode there has 39% of its kinetic energy on W, 28% on S, 21% on Cs and 12% on Rb, and moves the atoms mostly along b. S moves furthest."]}, "run_times": {"this_property": ["r²SCAN+rVV10 single point, 110 runs: from 8 s (14 atoms, 96 k-points) to 84 s (28 atoms, 48 k-points) on 16 vCPUs, summing to 74 min.", "r²SCAN DFPT permittivity and Born charges with their ground state (14 atoms, 36 k-points, further k-points of its own for the field's response): 63 s on 16 vCPUs (Intel Xeon).", "phonopy, phonon spectrum and thermal properties from given force constants (14 atoms): 6 s on 4 vCPUs (Intel Xeon).", "phonopy, phonon density of states from given force constants (14 atoms): 2 s on 4 vCPUs (Intel Xeon).", "phonopy, phonon dispersion from given force constants (14 atoms): 1 s on 4 vCPUs (Intel Xeon).", "Together these used 20 vCPU-hours."]}}